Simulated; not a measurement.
{"formula": "Ni2MnSb", "space_group": "Fm-3m", "property": "magnetocrystalline anisotropy and orbital moments", "method": {"name": "r²SCAN with spin–orbit coupling, by second variation with a local stand-in for r²SCAN's exchange–correlation kernel in the spins' response", "program": "dft", "known_error": "We haven't tested its orbital moments against measurements."}, "notes": ["Orbital moments are means over a site's atoms, within atomic spheres, in second variation, and positive where parallel to the atom's spin.", "The finest k-mesh has 729 points, with 43 empty bands and a smearing of 0.1 eV.", "The remaining notes are on the crystal's structure and ground state.", "r²SCAN can give a metal moments that are too large, or that the real one lacks, and can choose the wrong order."], "values": {"anisotropy_constant_MJ_per_m3": null, "spin_magnetisation_T": 0.92, "orbital_moments_μB": {"spins along a": {"Ni": 0.011, "Mn": 0.013}}}, "measured": ["Measured: saturation moment per atom 0.825 μB.", "Measured: saturation moment per atom 0.8175 μB (low-temperature magnetization)."], "structure": {"cell": {"a": 6.029}, "sites": [["Ni", "8c", 0.25, 0.25, 0.25], ["Mn", "4a", 0, 0, 0], ["Sb", "4b", 0.5, 0.5, 0.5]], "relaxed_in": "r²SCAN", "starting_structure": "a measured one from the Crystallography Open Database"}, "ground_state": {"method": "r²SCAN", "program": "dft", "energy_above_hull_meV_per_atom": 109, "magnetic_order": "ferromagnetic"}, "notes_on_the_results": {"notes": ["Spin–orbit coupling is added to the collinear state by second variation. In r²SCAN the spin moments within atomic spheres are Ni 0.20, Mn 3.86 μB.", "The crystal and its order are cubic, so to second order in the coupling no direction is favoured. The fourth-order constant that is left isn't calculated. In a metal it is usually some hundredths of a MJ/m³, but can be much more where an atom has a large orbital moment."]}, "run_times": {"this_property": ["r²SCAN single point with force-theorem magnetic anisotropy (4 atoms, 9×9×9 k-mesh, spin-polarised): 12 s on 4 vCPUs (AMD EPYC)."]}}